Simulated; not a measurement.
{"formula": "InAlTeO6", "space_group": "P-31c", "property": "Seebeck coefficient against doping and temperature", "of": {"carriers": "electrons"}, "method": {"name": "Boltzmann equation at a constant relaxation time, on HSE06's bands with spin–orbit coupling", "program": "The DFT code and BoltzTraP2 26.3.1", "known_error": "In our only tests with gaps over 1 eV in r²SCAN, on three oxides and TiCoSb, whose gaps reach 2.2 eV, it fell short of all 14 measured coefficients, typically by a third. Our tests had bands that were fitted to HSE06's levels at fewer k-points. Our checks add no k-points between the lines that a note describes, so a value can occasionally be off by several times what they show, above all where many bands cross near an edge, as in a supercell."}, "notes": ["Each mass is that of one parabolic band with as many electrons and the same conductivity or Seebeck coefficient.", "The values without an axis are for grains of all orientations side by side.", "While one sign of carrier conducts, the coefficient depends on how the relaxation time changes with energy, and not on its length. The second set of values has scattering in proportion to the density of states, which in doped crystals missed measurements by more, nearly always falling short, and sometimes had the wrong sign.", "The highest power factor is sought among the dopings of 10¹⁷ to 10²¹ per cm³ that give the coefficient the carriers' own sign, and leave the Fermi level within 0.5 eV of the gap.", "Doping only moves the Fermi level in the static crystal's bands, which is crude at 10²¹ per cm³. Phonon drag and polarons are left out, and whether the crystal can be so doped or so heated isn't calculated.", "The remaining notes are on the crystal's structure and ground state.", "The gap in r²SCAN is typically 20 to 30% too narrow, by our tests."], "caution": "Some of these results are doubtful; see the notes after them.", "values": {"net_doping_per_cm3": [1e+18, 1e+19, 1e+20, 1e+21], "seebeck_coefficient_microvolt_per_K": {"300 K": [-342, -159, -44, null], "600 K": [-432, -240, -85, null], "900 K": [-486, -291, -120, null]}, "seebeck_coefficient_with_scattering_by_density_of_states_microvolt_per_K": {"300 K": [-297, -121, -25, null], "600 K": [-384, -194, -52, null], "900 K": [-435, -242, -79, null]}, "seebeck_coefficient_by_axis_microvolt_per_K": {"a": {"300 K": [-342, -159, -44, null], "600 K": [-432, -240, -85, null], "900 K": [-486, -291, -120, null]}, "c": {"300 K": [-342, -158, -44, null], "600 K": [-432, -239, -84, null], "900 K": [-486, -290, -119, null]}}, "conductivity_over_relaxation_time_1e18_per_ohm_m_s": {"300 K": [0.09, 0.89, 8.2, null], "600 K": [0.087, 0.86, 8.0, null], "900 K": [0.084, 0.84, 7.9, null]}, "conductivity_over_relaxation_time_by_axis_1e18_per_ohm_m_s": {"a": {"300 K": [0.093, 0.92, 8.4, null], "600 K": [0.09, 0.89, 8.3, null], "900 K": [0.087, 0.86, 8.1, null]}, "c": {"300 K": [0.084, 0.83, 7.6, null], "600 K": [0.081, 0.81, 7.5, null], "900 K": [0.079, 0.78, 7.3, null]}}, "fermi_level_above_the_conduction_band_bottom_eV": {"300 K": [-0.04, 0.04, 0.24, null], "600 K": [-0.13, 0.0, 0.23, null], "900 K": [-0.24, -0.06, 0.21, null]}, "conductivity_mass_in_electron_masses": {"300 K": [0.31, 0.32, 0.34, null], "600 K": [0.32, 0.33, 0.35, null], "900 K": [0.34, 0.34, 0.36, null]}, "seebeck_mass_in_electron_masses": {"300 K": [0.31, 0.31, 0.32, null], "600 K": [0.31, 0.31, 0.32, null], "900 K": [0.31, 0.32, 0.32, null]}, "highest_power_factor_over_relaxation_time_1e10_W_per_m_K2_s": {"300 K": 2.3, "600 K": 6.3, "900 K": 11}, "doping_at_that_power_factor_per_cm3": {"300 K": 1e+19, "600 K": 4e+19, "900 K": 8e+19}, "seebeck_coefficient_at_that_power_factor_microvolt_per_K": {"300 K": -133, "600 K": -132, "900 K": -136}, "gap_of_these_bands_eV": 3.94}, "structure": {"cell": {"a": 4.998, "c": 9.197}, "sites": [["In", "2b", 0, 0, 0], ["Al", "2c", "1/3", "2/3", 0.25], ["Te", "2d", "2/3", "1/3", 0.25], ["O", "12i", 0.0031, 0.3611, 0.1371]], "relaxed_in": "r²SCAN", "starting_structure": "a calculated one from the Alexandria database"}, "ground_state": {"method": "r²SCAN", "program": "dft", "energy_above_hull_meV_per_atom": 12, "magnetic_order": "none"}, "notes_on_the_results": {"notes": ["HSE06's levels were calculated at every k-point. A rough fit to them, from r²SCAN's bands, served only to choose the first of those k-points.", "The bands have a gap of 3.94 eV, against a gap of 2.84 eV in r²SCAN with spin–orbit coupling.", "Within 0.3 eV of their bottom, the conduction bands have minima at Γ (one valley).", "The sums count the calculated bands' states within 1.2 eV of the band edges, with BoltzTraP2's limit on the Fermi function's argument (fd._FD_XMAX) set to 60. For the second set, our script finds the mean squared velocity at each energy in bins of 0.005 meV, on up to eight randomly shifted k-meshes.", "BoltzTraP2 interpolated the bands from 419 k-points that symmetry leaves distinct, and misses further points near the edges by about 1 meV. The crystal's lattice planes lie up to 9.2 Å apart, so each k-point near a band edge was put on a line of 16 across the zone, at right angles to those planes. As a check, the sums were repeated with lines of half as many, and with a Fourier series that is smoother from one line to the next, each time with other random shifts. That changes the given tables of Seebeck coefficients and conductivities by 2% or less, with a coefficient's size taken as at least 86 μV/K and at most 500.", "A null Seebeck coefficient at one doping is where the Fermi level would lie over 0.5 eV beyond the gap, which wasn't calculated."]}, "run_times": {"this_property": ["r²SCAN+SOC single point with band energies, 6 runs (18 atoms, 48 k-points): from 10 s (bands at 8 k-points) to 33 s (bands at 62 k-points) on 16 vCPUs, summing to 96 s.", "Gaussian-process model of a hybrid's correction to the bands, 3 runs: 2 s each on 4 vCPUs (AMD EPYC), summing to 6 s.", "HSE06+SOC single point with band energies, 3 runs (18 atoms, 32 k-points, light settings): from 93 s to 3.9 min (both of those: bands at 9 k-points) on 16 vCPUs, summing to 8.5 min.", "HSE06+SOC single point with band energies, 8 runs (18 atoms, 32 k-points, light settings): from 5.7 min (bands at 53 k-points) to 15 min (bands at 60 k-points) on 16 vCPUs (Intel Xeon), summing to 78 min.", "BoltzTraP2, band interpolation and Boltzmann transport, 3 runs (18 atoms, 14 bands): from 30 s to 35 s (both of those: 419 irreducible k-points) on 4 vCPUs (Intel Xeon), summing to 95 s.", "BoltzTraP2, band interpolation and search for valleys (18 atoms, 14 bands, 113 irreducible k-points): 2 s on 4 vCPUs (Intel Xeon).", "Together these used 24 vCPU-hours."]}}